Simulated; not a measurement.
{"formula": "Y2Fe14B", "space_group": "P4_2/mnm", "property": "sound speeds, the Debye temperature, and rough estimates of the thermal conductivity", "method": {"name": "Christoffel's equation for sound, starting from the crystal as relaxed in r²SCAN+D4", "program": "dft", "run_in": "r²SCAN+D4", "by_quantity": ["Debye temperature, longitudinal speed of sound, transverse speed of sound: r²SCAN+D4, from the elastic constants"], "in_general": "The elastic constants, from strained cells in the ground state's own method, give the speeds and the Debye temperature. Cahill's model gives the conductivity of a glass, and Slack's formula a rough one for the crystal, with no scattering calculated and the anharmonicity guessed from Poisson's ratio. In our test on 51 measured crystals, with r²SCAN's elastic constants, Slack's was typically off by a factor of 2.6, either way. The ground state's own program gives the stresses. Our own scripts fit the elastic constants to them, and apply the published formulas."}, "values": {"longitudinal_sound_speed_of_a_polycrystal_in_km/s": 6.06, "shear_sound_speed_of_a_polycrystal_in_km/s": 3.39, "Debye_mean_of_the_sound_speeds_in_km/s": 3.77, "highest_sound_speed_in_any_direction_in_km/s": 6.31, "lowest_sound_speed_in_any_direction_in_km/s": 3.08, "acoustic_impedance_of_a_polycrystal_in_MRayl": 43.1, "Debye_temperature_from_the_elastic_constants_in_K": 473, "least_lattice_thermal_conductivity_at_300_K_by_Cahill's_model_in_W/(m_K)": 1.09, "lattice_thermal_conductivity_at_300_K_by_Slack's_formula_in_W/(m_K)": null}, "structure": {"cell": {"a": 8.709, "c": 11.954}, "sites": [["Y", "4f", 0.1432, 0.1432, 0], ["Y", "4g", 0.2666, 0.7334, 0], ["Fe", "4c", 0, 0.5, 0], ["Fe", "4e", 0, 0, 0.383], ["Fe", "8j", 0.1835, 0.1835, 0.2539], ["Fe", "8j", 0.4023, 0.4023, 0.2995], ["Fe", "16k", 0.0358, 0.6398, 0.1751], ["Fe", "16k", 0.0656, 0.7263, 0.3719], ["B", "4f", 0.3764, 0.3764, 0]], "relaxed_in": "r²SCAN+D4", "starting_structure": "a measured one from the Crystallography Open Database"}, "notes_on_the_results": {"notes": ["Sound, from the elastic constants by the DFT code's r²SCAN+D4: in a polycrystal 6.06 km/s lengthwise and 3.39 in shear, from a bulk modulus of 153 GPa, a shear modulus of 81.6 GPa and a density of 7.11 g/cm³. Its acoustic impedance is 43.1 MRayl.", "The three waves' speeds in km/s are 6.31, 3.37 and 3.08 along a; 6.02, 3.37 and 3.37 along c. Over all directions they range from 3.08 to 6.31.", "Debye temperature: 473 K, from a mean speed of 3.77 km/s, which is over the single crystal's directions and weights the slowest waves most.", "Cahill's model gives 1.09 W/(m K) at 300 K for the conductivity that its lattice would have as a glass, which is roughly the least that it could have.", "In r²SCAN+D4 it is a metal, whose electrons carry and scatter heat, so Slack's estimate is left out.", "A scan of these strained cells with the program dftd4 found no sharp step in D4."]}, "run_times": {"this_calculation": ["r²SCAN+D4 relaxation in a fixed cell for the elastic constants, 4 runs (68 atoms, 144 k-points, spin-polarised): from 50 min (8 steps) to 2.2 h (7 steps) on 32 vCPUs, summing to 6.7 h.", "r²SCAN+D4 relaxation in a fixed cell for the elastic constants (68 atoms, 144 k-points, spin-polarised, 3 steps): 55 min on 16 vCPUs (Intel Xeon).", "dftd4, D4 dispersion coefficients under strain (68 atoms): 3 s on 4 vCPUs (Intel Xeon).", "Together these used 228 vCPU-hours."]}}